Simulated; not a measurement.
{"material": "amorphous Nb₀.₉Ti₀.₁O₂.₄₅ on GaAs", "family": "amorphous insulators on silicon, germanium and other cubic channels", "design": {"channel": "GaAs", "host": "Nb", "guest": "Ti", "share": 0.1, "nitrogen": 0}, "what": "one cell of amorphous Nb₀.₉Ti₀.₁O₂.₄₅", "formula": "Nb26Ti3O71", "method": "Quenched from the melt with the learned potential PET-MAD, which also gave the vibrations, and relaxed with its cell in r²SCAN (our DFT code). The gap with vibrations is from one snapshot, so its difference from the gap at rest is noisy. A gap is at Γ. It passes over one filled level for every 20 anions, and up to as many empty ones that are spread over fewer than ten atoms. The number of empty levels that are passed over is 0 in r²SCAN, 0 in HSE06, and in dielectric-dependent PBE0 0 at rest and 1 in the snapshot. So those four gaps may not all end on the same level. With no empty level passed over in each, and the same filled ones, the gaps would be 3.52, 4.56, 5.18 and 4.67 eV. Our DFT code is version 0.2.0, and VASP is version 6.6.1, in our patched build r10. PET-MAD gives forces in two ways, as the gradient of its energy and by a quicker direct prediction, which needn't agree with it. This cell was quenched with the gradient, and the glasses in the method's own check against measurements with the direct forces. The optical permittivity is from r²SCAN in VASP.", "check_against_measurements": {"summary": "This method failed its check, against internal photoemission from one group on 12 channels and photoemission from seven groups on silicon. Between channels, a change in the insulator's conduction edge over the channel's valence edge was 0.68 eV off (root mean square), where 0.5 was allowed and predicting no change gives 0.70. A change of insulator was 0.69 eV off for electrons, against 0.64, and 0.87 for holes, against 0.92. Without silica, both were about twice as far off as predicting no change. Against internal photoemission, the conduction edges of insulators other than silica lay 0.5 eV too low on silicon, on average, and 0.5 eV too high on germanium. Barriers for holes were 0.7 eV too high on average, and Al₂O₃'s and HfO₂'s on silicon 0.9 to 2.3 eV too high. Nine of the alloy channels weren't compared, SiGe among them. The channel's gap, which the barrier for electrons subtracts, is unchecked, as are the density, the permittivity and the bonds.", "properties": {}}, "caveats": ["By our own rule, a cell is partly crystallised if its cations' strongest Bragg peak is over half a perfect crystal's. Glassy ones have 0.15 to 0.4 of it, and some lie between.", "The hybrid's gaps of these glasses can miss those of real films by about 2 eV either way. Silica's is 9.9 eV against a measured 8.9 (Afanas'ev and Stesmans, 2000)."], "quench_ps": 13.8, "partly_crystallised": false, "density_g_cm3": 3.809, "optical_permittivity_zz": 4.266, "gap_ev": {"r2scan": 3.518, "hse06": 4.561, "dielectric_dependent_pbe0": 5.183, "dielectric_dependent_pbe0_with_vibrations": 5.054}, "cations": {"Nb": {"anions_around": 5.385, "median_bond_angstrom": 1.943}, "Ti": {"anions_around": 5.0, "median_bond_angstrom": 1.894}}, "largest_force_left_ev_angstrom": 0.036, "structure_from_learned_potential": {"lattice_angstrom": [[11.828, 0.0, 0.0], [0.0, 11.828, 0.0], [0.0, 0.0, 11.828]], "sites_fractional": [["O", 0.8705, 0.9064, 0.1907], ["Nb", 0.1454, 0.0513, 0.7489], ["Nb", 0.4711, 0.0323, 0.7145], ["Nb", 0.7544, 0.2361, 0.1477], ["O", 0.2894, 0.1225, 0.4464], ["O", 0.9596, 0.6175, 0.0638], ["O", 0.5813, 0.9625, 0.3717], ["Nb", 0.1246, 0.1368, 0.458], ["Nb", 0.893, 0.7145, 0.9445], ["O", 0.1436, 0.2188, 0.7443], ["O", 0.9645, 0.4073, 0.7348], ["O", 0.2253, 0.4362, 0.7525], ["Nb", 0.4386, 0.837, 0.937], ["Nb", 0.6595, 0.2395, 0.4145], ["O", 0.1451, 0.4429, 0.5495], ["O", 0.3547, 0.726, 0.8509], ["O", 0.4574, 0.7314, 0.3706], ["O", 0.4446, 0.1455, 0.2557], ["Nb", 0.6837, 0.2142, 0.8735], ["O", 0.4818, 0.8946, 0.7856], ["Nb", 0.4767, 0.1008, 0.094], ["Nb", 0.7049, 0.5371, 0.4625], ["O", 0.143, 0.0827, 0.9187], ["O", 0.0999, 0.6314, 0.3039], ["O", 0.3242, 0.0715, 0.7296], ["O", 0.7563, 0.5189, 0.6428], ["O", 0.3206, 0.1541, 0.0755], ["O", 0.6583, 0.8131, 0.2291], ["O", 0.1376, 0.0399, 0.5902], ["Nb", 0.8074, 0.4705, 0.773], ["O", 0.4512, 0.4916, 0.3312], ["O", 0.6895, 0.5066, 0.8816], ["Ti", 0.6283, 0.7244, 0.0921], ["O", 0.5128, 0.2191, 0.4491], ["O", 0.7114, 0.974, 0.6677], ["O", 0.1337, 0.2465, 0.3218], ["O", 0.5646, 0.1375, 0.784], ["Nb", 0.1012, 0.5573, 0.4435], ["O", 0.7249, 0.3773, 0.4635], ["O", 0.7847, 0.0823, 0.1227], ["O", 0.7743, 0.7322, 0.0471], ["O", 0.8256, 0.8459, 0.8629], ["Nb", 0.7231, 0.9766, 0.2389], ["O", 0.982, 0.0356, 0.7605], ["O", 0.9103, 0.8554, 0.6443], ["O", 0.7378, 0.8196, 0.5097], ["Nb", 0.6831, 0.9657, 0.5051], ["O", 0.0549, 0.2467, 0.5454], ["O", 0.1729, 0.6558, 0.7846], ["Nb", 0.5449, 0.4654, 0.9504], ["O", 0.0429, 0.0378, 0.3715], ["O", 0.1786, 0.8968, 0.7868], ["O", 0.5553, 0.3291, 0.8838], ["O", 0.3768, 0.9398, 0.3152], ["O", 0.0291, 0.6594, 0.541], ["O", 0.6018, 0.5726, 0.0975], ["O", 0.4869, 0.4063, 0.0911], ["O", 0.9723, 0.833, 0.3952], ["O", 0.6492, 0.3382, 0.24], ["Nb", 0.4188, 0.5998, 0.4442], ["O", 0.2841, 0.8625, 0.9926], ["O", 0.6873, 0.1439, 0.2851], ["O", 0.0838, 0.2553, 0.0939], ["O", 0.888, 0.2905, 0.2165], ["O", 0.595, 0.1852, 0.0426], ["Nb", 0.1001, 0.3537, 0.6759], ["Nb", 0.4265, 0.0715, 0.3906], ["Nb", 0.0119, 0.9145, 0.2512], ["O", 0.4671, 0.789, 0.1246], ["O", 0.7557, 0.3106, 0.7744], ["Nb", 0.0433, 0.3424, 0.2402], ["O", 0.5661, 0.986, 0.1658], ["O", 0.0324, 0.7935, 0.939], ["Nb", 0.8408, 0.9624, 0.7636], ["O", 0.2621, 0.592, 0.4335], ["Nb", 0.1647, 0.1272, 0.0633], ["O", 0.8311, 0.6293, 0.46], ["O", 0.7736, 0.0842, 0.8573], ["Nb", 0.9043, 0.7668, 0.5153], ["O", 0.5648, 0.577, 0.5226], ["O", 0.1993, 0.6559, 0.0293], ["Nb", 0.3083, 0.5725, 0.7605], ["O", 0.7926, 0.9814, 0.3814], ["O", 0.4582, 0.997, 0.9754], ["O", 0.4259, 0.5232, 0.8672], ["O", 0.1124, 0.4648, 0.1629], ["O", 0.7203, 0.1345, 0.5108], ["O", 0.3697, 0.5951, 0.6214], ["Ti", 0.4948, 0.847, 0.2633], ["O", 0.8864, 0.6059, 0.8332], ["O", 0.5763, 0.7572, 0.9492], ["O", 0.5067, 0.0126, 0.5562], ["Nb", 0.1885, 0.7776, 0.8951], ["Ti", 0.5596, 0.4647, 0.2174], ["Nb", 0.0959, 0.6263, 0.139], ["O", 0.7684, 0.2914, 0.0011], ["O", 0.0797, 0.7955, 0.1833], ["O", 0.6666, 0.5491, 0.3127], ["O", 0.0131, 0.4406, 0.365], ["O", 0.1007, 0.0192, 0.1587]]}, "structure_after_r2scan": {"lattice_angstrom": [[11.669, 0.05, 0.505], [0.05, 12.042, -0.328], [0.505, -0.328, 11.494]], "sites_fractional": [["O", 0.8666, 0.8837, 0.1495], ["Nb", 0.1549, 0.054, 0.7284], ["Nb", 0.4885, 0.0272, 0.7209], ["Nb", 0.7611, 0.2265, 0.1302], ["O", 0.2955, 0.1552, 0.4361], ["O", 0.94, 0.6574, 0.0845], ["O", 0.603, 0.9722, 0.3618], ["Nb", 0.1265, 0.1502, 0.4378], ["Nb", 0.8748, 0.7397, 0.9662], ["O", 0.1363, 0.2145, 0.7374], ["O", 0.9566, 0.4127, 0.7529], ["O", 0.2057, 0.4235, 0.7765], ["Nb", 0.4264, 0.8327, 0.8957], ["Nb", 0.6791, 0.2406, 0.4033], ["O", 0.1419, 0.444, 0.5588], ["O", 0.3465, 0.7201, 0.8165], ["O", 0.4794, 0.7277, 0.4527], ["O", 0.4615, 0.1133, 0.2494], ["Nb", 0.6793, 0.234, 0.8618], ["O", 0.5002, 0.8739, 0.7462], ["Nb", 0.4895, 0.0761, 0.0762], ["Nb", 0.7201, 0.528, 0.4624], ["O", 0.1603, 0.0752, 0.9086], ["O", 0.1263, 0.6229, 0.2976], ["O", 0.3367, 0.0595, 0.7241], ["O", 0.7773, 0.5366, 0.6417], ["O", 0.3237, 0.1125, 0.0873], ["O", 0.6552, 0.8054, 0.2436], ["O", 0.1548, 0.0477, 0.5701], ["Nb", 0.8014, 0.4912, 0.7803], ["O", 0.4544, 0.4821, 0.3558], ["O", 0.6641, 0.5216, 0.8824], ["Ti", 0.5885, 0.7235, 0.1198], ["O", 0.53, 0.223, 0.4546], ["O", 0.7192, 0.9884, 0.6618], ["O", 0.13, 0.2429, 0.3023], ["O", 0.5662, 0.1492, 0.7807], ["Nb", 0.1142, 0.5557, 0.4435], ["O", 0.753, 0.3726, 0.453], ["O", 0.7986, 0.0778, 0.0924], ["O", 0.7273, 0.738, 0.0317], ["O", 0.819, 0.8769, 0.8868], ["Nb", 0.7284, 0.9668, 0.2104], ["O", 0.9902, 0.0277, 0.7562], ["O", 0.8966, 0.844, 0.6557], ["O", 0.7486, 0.8359, 0.4926], ["Nb", 0.7034, 0.983, 0.4961], ["O", 0.0463, 0.2475, 0.5445], ["O", 0.1539, 0.6461, 0.7849], ["Nb", 0.5224, 0.4733, 0.9684], ["O", 0.0446, 0.04, 0.3692], ["O", 0.1789, 0.8887, 0.7541], ["O", 0.5424, 0.3401, 0.8905], ["O", 0.3891, 0.9369, 0.3869], ["O", 0.0255, 0.655, 0.5395], ["O", 0.5846, 0.5708, 0.1148], ["O", 0.4801, 0.4006, 0.1104], ["O", 0.9791, 0.8394, 0.4014], ["O", 0.6528, 0.3266, 0.2421], ["Nb", 0.4255, 0.5867, 0.4849], ["O", 0.2775, 0.8716, 0.9675], ["O", 0.6959, 0.1354, 0.2691], ["O", 0.112, 0.2593, 0.0788], ["O", 0.8911, 0.2863, 0.2045], ["O", 0.5972, 0.1785, 0.0329], ["Nb", 0.0912, 0.3527, 0.6804], ["Nb", 0.4364, 0.0838, 0.4028], ["Nb", 0.9892, 0.9221, 0.2514], ["O", 0.4506, 0.761, 0.2172], ["O", 0.7459, 0.3343, 0.7624], ["Nb", 0.0405, 0.3452, 0.222], ["O", 0.5884, 0.9642, 0.1224], ["O", 0.0259, 0.814, 0.9377], ["Nb", 0.8428, 0.9701, 0.7688], ["O", 0.2708, 0.6011, 0.4563], ["Nb", 0.1683, 0.1155, 0.0595], ["O", 0.8326, 0.6356, 0.4428], ["O", 0.7788, 0.1102, 0.8424], ["Nb", 0.903, 0.7644, 0.5129], ["O", 0.5773, 0.5502, 0.5419], ["O", 0.1893, 0.6572, 0.0152], ["Nb", 0.2869, 0.5555, 0.7875], ["O", 0.8208, 0.9782, 0.3437], ["O", 0.4701, 0.9947, 0.9315], ["O", 0.3911, 0.5247, 0.9062], ["O", 0.0727, 0.4736, 0.1383], ["O", 0.7501, 0.1405, 0.4918], ["O", 0.3701, 0.5475, 0.6439], ["Ti", 0.5046, 0.8297, 0.3385], ["O", 0.874, 0.6247, 0.8525], ["O", 0.5135, 0.7525, 0.985], ["O", 0.5305, 0.0272, 0.5566], ["Nb", 0.1729, 0.7891, 0.8691], ["Ti", 0.5615, 0.4556, 0.2311], ["Nb", 0.087, 0.6374, 0.1373], ["O", 0.7627, 0.3045, 0.9951], ["O", 0.0766, 0.8041, 0.1928], ["O", 0.6746, 0.537, 0.3144], ["O", 0.0292, 0.4388, 0.3623], ["O", 0.0668, 0.0237, 0.1458]]}, "run_times": ["r²SCAN and HSE06 on the channel's crystal in our DFT code (8 atoms): 46 s on 16 vCPUs (Intel Xeon).", "melt and quench of the insulator on the channel with PET-MAD, 10 runs (231 atoms): 1,111 to 4,476 s each on 16 vCPUs (AMD EPYC).", "r²SCAN relaxation of the stack in our DFT code, 10 runs (231 atoms): 419 to 980 s each on 16 vCPUs (AMD EPYC, Intel Xeon).", "melt, quench and vibrations of the glass with PET-MAD, on its energy's gradient, 6 runs (100 atoms): 3,524 to 3,792 s each on 4 vCPUs (AMD EPYC).", "r²SCAN relaxation of the glass in our DFT code, 6 runs (100 atoms): 214 to 524 s each on 16 vCPUs (AMD EPYC, Intel Xeon).", "levels of the glass in our DFT code, once with HSE06 and twice with dielectric-dependent PBE0, 6 runs (100 atoms): 259 to 1,019 s each on 16 vCPUs (AMD EPYC, Intel Xeon)."]}